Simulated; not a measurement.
{"formula": "Sr2CrN3", "space_group": "P-1", "property": "lattice thermal conductivity", "of": {"temperature_K": 300}, "method": {"name": "the phonons' Boltzmann equation with three-phonon, four-phonon and isotope scattering, and wave-like tunnelling between branches, on forces from r²SCAN", "program": "The DFT code, phono3py 4.13 and FourPhonon 1.3, with our own scripts for the force constants", "known_error": "In our test of r²SCAN near 300 K on 44 crystals that are bonded in three dimensions, it lay typically 13% above single crystals' measured values and 50% above polycrystals', and one in ten was off by a factor of 2."}, "notes": ["The conductivity is a mean over directions, for the perfect lattice as it is at 0 K, whether or not that survives to this temperature.", "The force constants were fitted to the forces in 142 randomly displaced supercells, with Born charges found by perturbation theory with r²SCAN.", "The strongest bonds set the cubic forces' share, which says little of a loosely held atom.", "The carriers' medians are weighted by the heat that each mode carries, and that of the free path needn't be the product of the other two. These medians follow whichever modes still carry the heat, so more scattering can raise them.", "Branches are counted from the lowest at each wavevector.", "The phonons' mesh has 729 wavevectors, and a listed mode's share of the heat is that of all its equivalent wavevectors together. The modes nearest Γ also stand for the longer waves that the mesh misses, so their shares, and those of the lowest frequencies, depend on the mesh.", "Tunnelling between branches is in the conductivity, and is left out of the shares of the heat and of the medians.", "The grains' walls are taken to scatter every phonon. The values by axis within one grain have the bulk crystal's tunnelling.", "An element's sites are numbered in the order in which the structure lists them.", "Wavevectors q are in the reciprocal axes of the conventional cell."], "values": {"conductivity_W_per_m_K": 4.3, "conductivity_by_axis_W_per_m_K": {"a": 3.3, "b": 4.4, "c": 4.8}, "principal_conductivities_W_per_m_K": [3.3, 4.7, 5.1], "isotopically_pure_conductivity_W_per_m_K": 4.3, "conductivity_in_100_nm_grains_W_per_m_K": 2.9, "conductivity_by_axis_within_one_100_nm_grain_W_per_m_K": {"a": 2.2, "b": 3.0, "c": 3.2}, "frequency_below_which_heat_is_carried_in_100_nm_grains_cm-1": {"50%": 72, "90%": 219}, "percent_of_heat_by_the_lowest_three_branches_in_100_nm_grains": 66, "lattice_thermal_diffusivity_mm2_per_s": 2.1, "isochoric_heat_capacity_MJ_per_m3_K": 2.07, "heat_carriers": {"median_free_path_nm": 39, "median_speed_km_per_s": 3.0, "median_lifetime_ps": 10, "percent_of_heat_capacity_that_carries_half_the_heat": 0.67}, "frequency_below_which_heat_is_carried_cm-1": {"50%": 55, "90%": 163}, "percent_of_heat_by_frequency_cm-1": {"0 to 50": 45, "50 to 100": 33, "100 to 150": 10, "150 to 200": 5, "200 to 250": 2, "250 to 300": 1, "300 to 350": 1, "over 350": 4}, "percent_of_heat_by_branch": {"1": 23, "2": 27, "3": 27, "4": 2, "5": 2, "6": 2, "7 to 36": 18}, "modes_that_carry_the_most_heat": [{"branch": 3, "at": "q = (0, 0, 1/9)", "equivalent_wavevectors": 2, "frequency_cm-1": 39, "speed_km_per_s": 6.3, "lifetime_ps": 30, "percent_of_heat": 2.9}, {"branch": 3, "at": "q = (0, 1/9, 0)", "equivalent_wavevectors": 2, "frequency_cm-1": 44, "speed_km_per_s": 6.1, "lifetime_ps": 28, "percent_of_heat": 2.8}, {"branch": 3, "at": "q = (1/9, 0, 0)", "equivalent_wavevectors": 2, "frequency_cm-1": 40, "speed_km_per_s": 5.2, "lifetime_ps": 30, "percent_of_heat": 2.2}, {"branch": 3, "at": "q = (1/9, 0, 1/9)", "equivalent_wavevectors": 2, "frequency_cm-1": 46, "speed_km_per_s": 5.5, "lifetime_ps": 26, "percent_of_heat": 2.0}, {"branch": 2, "at": "q = (1/9, 0, 0)", "equivalent_wavevectors": 2, "frequency_cm-1": 26, "speed_km_per_s": 3.5, "lifetime_ps": 59, "percent_of_heat": 1.9}, {"branch": 3, "at": "q = (1/9, 1/9, 0)", "equivalent_wavevectors": 2, "frequency_cm-1": 45, "speed_km_per_s": 5.4, "lifetime_ps": 24, "percent_of_heat": 1.9}, {"branch": 3, "at": "q = (1/9, 1/9, 1/9)", "equivalent_wavevectors": 2, "frequency_cm-1": 43, "speed_km_per_s": 5.4, "lifetime_ps": 20, "percent_of_heat": 1.6}, {"branch": 2, "at": "q = (0, 0, 1/9)", "equivalent_wavevectors": 2, "frequency_cm-1": 22, "speed_km_per_s": 3.6, "lifetime_ps": 54, "percent_of_heat": 1.6}], "heat_capacity_weighted_anharmonic_linewidth_percent_of_frequency": 2.0, "cubic_forces_at_classical_thermal_displacements_percent_of_harmonic": 14, "four_phonon_percent_of_heat_carrying_phonons_scattering": 7, "tunnelling_percent_of_conductivity": 5}, "structure": {"cell": {"a": 5.716, "b": 5.952, "c": 6.644, "alpha": 72.94, "beta": 67.99, "gamma": 64.38}, "sites": [["Sr", "2i", 0.0839, 0.1851, 0.1699], ["Sr", "2i", 0.3416, 0.557, 0.3032], ["Cr", "2i", 0.3617, 0.0575, 0.6819], ["N", "2i", 0.1327, 0.3542, 0.7372], ["N", "2i", 0.3089, 0.9163, 0.4923], ["N", "2i", 0.4003, 0.8377, 0.909]], "relaxed_in": "r²SCAN", "starting_structure": "a measured one from the Crystallography Open Database"}, "ground_state": {"method": "r²SCAN", "program": "dft", "energy_above_hull_meV_per_atom": 0, "magnetic_order": "none"}, "notes_on_the_results": {"notes": ["The direction of the lowest principal value lies 4° from a.", "The conductivity would be 8% higher without four-phonon scattering, and unchanged in the relaxation-time approximation.", "Our own correction for the longest sound waves, which phono3py's mesh samples poorly, gives 15% of the conductivity.", "Tunnelling isn't calculated again for the mean values without four-phonon scattering, with one isotope of each element and in grains, but is held at 0.21 W/(m K).", "By the fitted force constants, the lowest optical mode at Γ is 99 cm⁻¹, with 90% of its kinetic energy on Sr (62% on Sr2 and 28% on Sr1); and the lowest mode of the waves that double the cell, at q = (1/2, 0, 1/2), is 51 cm⁻¹, with 78% of its kinetic energy on Sr (73% on Sr2) and 21% on N (12% on N1).", "A separate calculation of its harmonic spectrum, by frozen waves, found no imaginary mode at its own wavevectors.", "The remaining notes are on the crystal's structure and ground state.", "At its size, the gap in r²SCAN is typically 20 to 40% too narrow, by our tests, and can be under half the real one."]}, "run_times": {"this_property": ["Drawing of randomly displaced supercells: 3 s on 4 vCPUs (AMD EPYC).", "r²SCAN single point, 118 runs: from 10 s (48 atoms, 9 k-points) to 41 s (60 atoms, 3×3×3 k-mesh) on 16 vCPUs (AMD EPYC), summing to 31 min.", "r²SCAN single point, 28 runs (36 atoms): from 20 s (9 k-points) to 27 s (12 k-points) on 4 vCPUs (AMD EPYC), summing to 12 min.", "r²SCAN DFPT permittivity and Born charges with their ground state (12 atoms, 120 k-points, further k-points of its own for the field's response): 41 s on 16 vCPUs (AMD EPYC).", "phono3py and FourPhonon, phonon Boltzmann transport with three-phonon scattering and randomly sampled four-phonon processes, after a fit of force constants to given forces (12 atoms, 729 three-phonon q-points): 8.9 min on 16 vCPUs (AMD EPYC).", "Together these used 12 vCPU-hours."]}}